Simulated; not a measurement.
{"title": "On bare monoclinic HfO₂(-111), SO₂Cl₂ hands one Cl to one Hf atom, while the rest of it bonds to an O atom", "sort": "barrier of a ligand's transfer to an oxide", "process": "A model of a step in thermal atomic layer etching. Materials and reagents are varied systematically, so this pair needn't be a known or workable etch.", "equation": "O* + SO₂Cl₂ → O–SO₂Cl* + Cl*", "notation": "A star marks what is bound to the surface. Each gas is the one written molecule, though some would condense or form dimers, as those of Al and Ga do strongly.", "surface": "bare monoclinic HfO₂(-111). The reacting atom is one of the top Hf atoms, chosen for its low coordination. It starts with 6 O as neighbours. Only paths that hand the ligand to that atom were searched.", "series": [{"series": "On oxides, SO₂Cl₂ hands one Cl to a metal atom, while the rest of it bonds to an O atom", "what_changes": "the surface", "here": "bare monoclinic HfO₂(-111)"}, {"series": "On bare monoclinic HfO₂(-111), a reagent hands one Cl to one Hf atom, while the rest of it bonds to an O atom", "what_changes": "the reagent", "here": "SO₂Cl₂"}], "method": {"slab": "The slab was cut from the bulk crystal, with 3 trilayers, of which the lowest is held. Its back is bare and relaxed. For this record DFT relaxed all but the 36 held atoms of the slab's 108 (Hf₃₆O₇₂), in a periodic cell of 11.87 by 12.09 Å at 114° (1.31 nm²) that is 25 Å high.", "dft": "Plane-wave PAW DFT, with a cutoff of 540 eV (around which the plane waves fade out), the Γ point alone, Gaussian smearing of 0.02 eV and a dipole correction. Each gas is one molecule in a box, at the same cutoff. Structures were converged on r²SCAN+rVV10's own forces, to 0.03 eV/Å unless a doubt says otherwise, by our optimiser, in which a learned potential only chooses the next point. Each energy is then a single point with a search for lower electronic states, magnetic ones included. The values in HSE06-D3(BJ), rev-vdW-DF2, RPBE and ωB97M-V are such single points on r²SCAN+rVV10's structures, and not those methods' own minima or saddles. RPBE has no dispersion term, so can put a state that dispersion binds, as it does a large adsorbed molecule, far too high.", "search": "Paths were searched with the potential PET-MAD (PET-MAD-S 1.6, learned from r²SCAN without spin), with D3(BJ) added. From 16 choices of reacting atoms it relaxed 215 poses with the bonds half made, tried to climb from 30 of them to saddles, and drove the bonds from 20 other starts, and found 30 paths, repeats included. The choices were of these sorts: S goes to a bridging O of the same Hf atom; S goes to a bridging O that isn't bonded to that Hf atom. 3 of the lowest paths were then tried in DFT. The record gives one that runs downhill from the gas if there is one, and otherwise the lowest, preferring those without side reactions. Each saddle has a negative curvature in DFT, and was followed down on both sides. A lower path, or another reaction altogether, may exist. Any barrier between the gas and the path's start wasn't searched for in DFT.", "zero_point_terms": "They are harmonic, from the vibrations of 14 atoms at and around the reacting bonds, with all the others held.", "warnings": "The optimiser's points go through the program's interface for dynamics, which can warn of a trajectory's energy whenever the search jumps to an unrelated structure. A real change of electronic state at a given structure shows against its single point, and is then listed as a doubt."}, "known_errors": ["This sort of step hasn't been checked against measurements on surfaces.", "A search with twice the effort and another seed led DFT to a highest saddle or a product over 0.1 eV lower in 8 of 28 repeated cases (by up to 1.19 eV), and to another sort of outcome in 3. On bare oxides alone, it found a lower one in 4 of 7. A finer k-mesh changed 14 cases' energies by 0.003 eV on average (0.4% of their mean size), and by at most 0.01.", "Molecules and crystals passed our check of the changes between like cases, against measured or tabulated enthalpies, which include the vibrations that these energies lack. r²SCAN+rVV10's mean errors, with their shares of the enthalpies' mean size, were 0.17 eV (5%) for 19 sublimations of halides, 0.10 eV (9%) for 13 gaseous dimers and adducts, 0.31 eV (33%) for 9 gas reactions that each exchange two to four F for Cl (half of it from InF₃ alone) and 0.33 eV (35%) for 4 reactions that form gaseous acetylacetonates. In the first two groups its values mostly lie above the enthalpies. On r²SCAN+rVV10's structures the four shares were 4, 8, 50 and 52% in HSE06-D3(BJ); 11, 10, 39 and 46% in rev-vdW-DF2; 43, 42, 41 and 53% in RPBE; 4, 5, 35 and 24% in ωB97M-V.", "Energies are electronic ones, extrapolated to no smearing, with no zero-point, thermal or entropy terms and no spin–orbit coupling. They hold for this slab and coverage, and the slab's size wasn't varied for this case.", "Products in which the halogen has also taken the site of one of the surface's O weren't sought, so the series leave out the few that turned up. "], "doubts": ["Some of these results are doubtful; see the notes after them."], "reacting_bonds": {"site_and_mechanism": "S goes to a bridging O of the same Hf atom", "bonds_to_form": ["Cl112–Hf99", "S109–O102"], "bonds_to_break": ["S109–Cl112"], "bonds_free_to_break_or_stay": ["O102–Hf99"]}, "outcome": "Two saddles were found on the path.", "values": [{"quantity": "barrier", "definition": "The energy of saddle 1 less that of the adsorbed complex. It's the path's largest rise from a minimum to a later saddle. The path itself starts 0.21 eV above the latter, and no barrier between those two was calculated. Each method takes its own largest such value, among the sound states that it calculated, so in RPBE it's from the adsorbed complex to saddle 2.", "eV": {"r²SCAN+rVV10": 0.34, "HSE06-D3(BJ)": 0.36, "rev-vdW-DF2": 0.33, "RPBE": 0.68, "ωB97M-V": 0.46}, "agreement": "The slab's 4 methods with dispersion span 0.13 eV, or 38% of r²SCAN+rVV10's value.", "zero_point_term_to_add_eV": {"r²SCAN+rVV10": -0.01}}, {"quantity": "saddle's energy from the gas", "definition": "The energy of saddle 1 less that of the reactants apart. It's negative where the saddle lies below the gas's level. Each method takes its own largest such value, among the sound states that it calculated, so in RPBE it's from the reactants apart to saddle 2.", "eV": {"r²SCAN+rVV10": -0.65, "HSE06-D3(BJ)": -0.65, "rev-vdW-DF2": -0.41, "RPBE": 0.94, "ωB97M-V": -0.64}, "agreement": "The slab's 4 methods with dispersion agree on the sign, and span 0.24 eV, or 37% of r²SCAN+rVV10's value. RPBE, without dispersion, has the opposite sign to r²SCAN+rVV10.", "zero_point_term_to_add_eV": {"r²SCAN+rVV10": 0.02}}, {"quantity": "reverse barrier", "definition": "The energy of saddle 1 less that of the path's end. It's the largest such rise on the way back from the path's end. Each method takes its own largest such value, among the sound states that it calculated, so in RPBE it's from the path's end to saddle 2.", "eV": {"r²SCAN+rVV10": 1.96, "HSE06-D3(BJ)": 2.17, "rev-vdW-DF2": 1.61, "RPBE": 1.74, "ωB97M-V": 2.1}, "agreement": "The slab's 4 methods with dispersion span 0.56 eV, or 29% of r²SCAN+rVV10's value.", "zero_point_term_to_add_eV": {"r²SCAN+rVV10": -0.05}}, {"quantity": "largest rise", "definition": "Each method's own largest rise from one state to a later one, between the reactants and the products, among the states that it calculated. In r²SCAN+rVV10 it's from the adsorbed complex to saddle 1.", "eV": {"r²SCAN+rVV10": 0.34, "HSE06-D3(BJ)": 0.36, "rev-vdW-DF2": 0.33, "RPBE": 0.94, "ωB97M-V": 0.46}, "agreement": "The slab's 4 methods with dispersion span 0.13 eV, or 38% of r²SCAN+rVV10's value.", "zero_point_term_to_add_eV": {"r²SCAN+rVV10": -0.01}}, {"quantity": "adsorption energy", "definition": "The energy of intermediate 1 less that of the reactants apart. It's negative where the gas binds. That state is a chemically bound adduct, with S109–O102 formed. Only places near the reacting sites were searched.", "eV": {"r²SCAN+rVV10": -1.01, "HSE06-D3(BJ)": -1.09, "rev-vdW-DF2": -0.67, "RPBE": 0.68, "ωB97M-V": -0.94}, "agreement": "The slab's 4 methods with dispersion agree on the sign, and span 0.42 eV, or 42% of r²SCAN+rVV10's value. RPBE, without dispersion, has the opposite sign to r²SCAN+rVV10.", "zero_point_term_to_add_eV": {"r²SCAN+rVV10": 0.04}}, {"quantity": "reaction energy", "definition": "The energy of the path's end less that of the reactants apart. It's negative where the step releases energy. The product is the minimum in which this path ends, and may not be the lowest.", "eV": {"r²SCAN+rVV10": -2.61, "HSE06-D3(BJ)": -2.82, "rev-vdW-DF2": -2.02, "RPBE": -0.8, "ωB97M-V": -2.73}, "agreement": "The slab's 4 methods with dispersion agree on the sign, and span 0.80 eV, or 31% of r²SCAN+rVV10's value. RPBE, without dispersion, has the same sign as r²SCAN+rVV10.", "zero_point_term_to_add_eV": {"r²SCAN+rVV10": 0.07}}, {"quantity": "reaction energy to the lowest product found", "definition": "The same equation's energy, to the lowest product of a separate search over sites and conformers, which a learned potential proposed and DFT relaxed. No path to that product was calculated. This case's series take this value. Its route or site: S goes to a bridging O of the same Hf atom. In it Hf99 is bonded to O78, O75, O96, O102, O105, O106, Cl113 and Cl112; O106 is bonded to S109, Hf82 and Hf99; S109 is bonded to O110, O111, O106 and Cl112; Cl113 is bonded to Hf89 and Hf99. In that product the ligand is mainly on another metal atom than the reacting one.", "eV": {"r²SCAN+rVV10": -3.42, "HSE06-D3(BJ)": -3.55, "rev-vdW-DF2": -2.82, "RPBE": -1.35, "ωB97M-V": -3.66}, "agreement": "The slab's 4 methods with dispersion agree on the sign, and span 0.84 eV, or 25% of r²SCAN+rVV10's value. RPBE, without dispersion, has the same sign as r²SCAN+rVV10."}], "rate_constants": {"about": "log₁₀ of rates in s⁻¹ over one saddle at one site, by harmonic transition-state theory. Each takes its method's energies, and r²SCAN+rVV10's quantum vibrations of the atoms that the zero-point terms cover, with those under 50 cm⁻¹ raised to that. The spread is that of the methods with dispersion. It isn't the whole error, since tunnelling, other paths, anharmonic motion and the other atoms' entropy are left out. None is given where a barrier is too low for the theory, or from a molecule that the method binds by under 3kT. They haven't been checked against measurements, and aren't rates of growth or etching.", "tables": [{"of": "From the gas over saddle 1. It's for a free site and an ideal gas at 1 Torr, and holds while adsorbed molecules mostly desorb again. None is given where they would mostly fill the site. In RPBE another of the path's rises is larger, so there the step can be slower than this.", "rates": [{"celsius": 150, "log10_per_second": {"r²SCAN+rVV10": null, "HSE06-D3(BJ)": null, "rev-vdW-DF2": 4.5, "RPBE": -9.5, "ωB97M-V": null}}, {"celsius": 250, "log10_per_second": {"r²SCAN+rVV10": null, "HSE06-D3(BJ)": null, "rev-vdW-DF2": 3.7, "RPBE": -7.6, "ωB97M-V": null}}, {"celsius": 350, "log10_per_second": {"r²SCAN+rVV10": null, "HSE06-D3(BJ)": null, "rev-vdW-DF2": 3.2, "RPBE": -6.3, "ωB97M-V": null}}]}, {"of": "From the adsorbed complex over saddle 1. The molecule can desorb instead, so this doesn't rank gases by how readily they react.", "rates": [{"celsius": 150, "log10_per_second": {"r²SCAN+rVV10": 8.2, "HSE06-D3(BJ)": 8.0, "rev-vdW-DF2": 8.4, "RPBE": null, "ωB97M-V": 6.8}, "spread_in_decades": 1.6}, {"celsius": 250, "log10_per_second": {"r²SCAN+rVV10": 9.0, "HSE06-D3(BJ)": 8.8, "rev-vdW-DF2": 9.1, "RPBE": null, "ωB97M-V": 7.9}, "spread_in_decades": 1.2}, {"celsius": 350, "log10_per_second": {"r²SCAN+rVV10": 9.5, "HSE06-D3(BJ)": 9.4, "rev-vdW-DF2": 9.6, "RPBE": null, "ωB97M-V": 8.6}, "spread_in_decades": 1.0}]}, {"of": "Backwards from the path's end over saddle 1. In RPBE another of the path's rises is larger, so there the step can be slower than this.", "rates": [{"celsius": 150, "log10_per_second": {"r²SCAN+rVV10": -10.2, "HSE06-D3(BJ)": -12.7, "rev-vdW-DF2": -6.0, "RPBE": -5.4, "ωB97M-V": -11.8}, "spread_in_decades": 6.7}, {"celsius": 250, "log10_per_second": {"r²SCAN+rVV10": -5.8, "HSE06-D3(BJ)": -7.8, "rev-vdW-DF2": -2.4, "RPBE": -2.0, "ωB97M-V": -7.1}, "spread_in_decades": 5.4}, {"celsius": 350, "log10_per_second": {"r²SCAN+rVV10": -2.8, "HSE06-D3(BJ)": -4.5, "rev-vdW-DF2": 0.0, "RPBE": 0.4, "ωB97M-V": -3.9}, "spread_in_decades": 4.5}]}]}, "notes": ["The ligand lands beside the reacting atom, on Hf88, and not Hf99."], "states": {"about": "All of these are r²SCAN+rVV10's, unless a key names another method. An atom's number is its place in the cell, and a bonded neighbour is any atom within about 1.3 times the sum of the covalent radii, which at a saddle can be a mere contact. Energies count from the surface before the step, with any arriving gas far away. An imaginary wavenumber is from DFT's curvature along a direction that the optimiser's model gave, so its size is a lower limit. Stiff vibrations are the harmonic ones above 1300 cm⁻¹, of the atoms around the reacting bonds alone. A slab's gap and edges are those of the whole thin slab at its k-points, surface states and underside included, so they aren't the material's own. Where a molecule has no bound empty level, its LUMO is a state of its box. The dipole is the whole cell's, and is positive where its positive end is on top.", "in_order": [{"state": "the surface before the step", "is": "a minimum", "lengths_Å": {"O102–Hf99": 2.26}, "bonded_neighbours_Å": {"Hf99": "O106 1.97, O75 1.99, O96 2.11, O78 2.24, O102 2.26, O105 2.26", "O102": "Hf89 2.11, Hf92 2.23, Hf99 2.26"}, "bader_charges_e": {"Hf99": 2.69, "O102": -1.39}, "gap_eV": {"r²SCAN+rVV10": 4.56, "HSE06-D3(BJ)": 5.67}, "band_edges_from_the_vacuum_eV": {"r²SCAN+rVV10": {"highest_filled": -6.86, "lowest_empty": -2.3}, "HSE06-D3(BJ)": {"highest_filled": -7.54, "lowest_empty": -1.87}}, "dipole_e_Å": 0.0}, {"state": "the arriving gas", "is": "a molecule of SO₂Cl₂", "lengths_Å": {"S109–Cl112": 2.03}, "stiff_vibrations_per_cm": [1442], "bonded_neighbours_Å": {"S109": "O111 1.42, O110 1.42, Cl113 2.03, Cl112 2.03", "Cl112": "S109 2.03"}, "bader_charges_e": {"S109": 2.97, "Cl112": -0.21}, "homo_lumo_gap_eV": {"r²SCAN+rVV10": 4.77, "HSE06-D3(BJ)": 5.97}}, {"state": "the adsorbed complex", "is": "a minimum off the path, the lowest that was found with the gas whole (but for the path's own adduct), which may lie at another site", "energy_eV": -0.99, "lengths_Å": {"S109–Cl112": 1.99, "O111–Hf92": 2.46, "O110–Hf90": 2.51}, "stiff_vibrations_per_cm": [1360], "bonded_neighbours_Å": {"Hf90": "O95 2.05, O76 2.11, O81 2.11, O69 2.11, O100 2.14, O85 2.16, O110 2.51", "Hf92": "O71 2.03, O85 2.08, O104 2.09, O95 2.16, O80 2.21, O102 2.24, O111 2.46", "S109": "O111 1.43, O110 1.43, Cl112 1.99, Cl113 2.00", "O110": "S109 1.43, Hf90 2.51", "O111": "S109 1.43, Hf92 2.46", "Cl112": "S109 1.99"}, "bader_charges_e": {"Hf90": 2.71, "Hf92": 2.72, "S109": 2.94, "O110": -1.34, "O111": -1.32, "Cl112": -0.13, "sum over the atoms from the gas": 0.01}, "gap_eV": {"r²SCAN+rVV10": 1.66, "HSE06-D3(BJ)": 2.74}, "dipole_e_Å": 0.76, "other_bonds_since_the_reactants": "Hf90–O110 and Hf92–O111 formed"}, {"state": "the path's start", "is": "a minimum", "energy_eV": -0.79, "lengths_Å": {"Cl112–Hf99": 3.6, "S109–O102": 2.86, "S109–Cl112": 2.02, "O102–Hf99": 2.2}, "other_bonds_since_the_reactants": "Hf89–O111 formed"}, {"state": "saddle 1", "is": "a saddle", "energy_eV": -0.65, "lengths_Å": {"Cl112–Hf99": 3.12, "S109–O102": 2.28, "S109–Cl112": 2.05, "O102–Hf99": 2.21}, "angles_deg": {"S109–Cl112–Hf99": 95, "O102–Hf99–Cl112": 62, "Cl112–S109–O102": 83, "Hf99–O102–S109": 120}, "imaginary_wavenumber_per_cm": 153, "bonded_neighbours_Å": {"Hf99": "O106 1.98, O75 1.99, O96 2.09, O102 2.21, O105 2.25, O78 2.26, Cl112 3.12", "O102": "Hf89 2.17, Hf99 2.21, Hf92 2.29", "S109": "O110 1.44, O111 1.45, Cl113 2.04, Cl112 2.05", "Cl112": "S109 2.05, Hf99 3.12"}, "bader_charges_e": {"Hf99": 2.69, "O102": -1.31, "S109": 2.86, "Cl112": -0.17, "sum over the atoms from the gas": -0.12}, "gap_eV": {"r²SCAN+rVV10": 1.88, "HSE06-D3(BJ)": 2.97}, "dipole_e_Å": 0.34, "other_bonds_since_the_reactants": "Hf89–O111 and Hf92–O110 formed"}, {"state": "intermediate 1", "is": "a minimum", "energy_eV": -1.01, "lengths_Å": {"Cl112–Hf99": 2.78, "S109–O102": 1.69, "S109–Cl112": 2.19, "O102–Hf99": 2.29}, "bonded_neighbours_Å": {"Hf99": "O106 1.98, O75 2.02, O96 2.03, O105 2.22, O78 2.29, O102 2.29, Cl112 2.78", "O102": "S109 1.69, Hf89 2.27, Hf99 2.29, Hf92 2.49", "S109": "O110 1.48, O111 1.49, O102 1.69, Cl113 2.14, Cl112 2.19, Hf89 3.04, Hf92 3.14", "Cl112": "S109 2.19, Hf99 2.78"}, "bader_charges_e": {"Hf99": 2.68, "O102": -1.29, "S109": 2.94, "Cl112": -0.27, "sum over the atoms from the gas": -0.22}, "gap_eV": {"r²SCAN+rVV10": 1.99, "HSE06-D3(BJ)": 3.07}, "dipole_e_Å": -0.24, "other_bonds_since_the_reactants": "Hf89–S109, Hf89–O111, Hf92–S109 and Hf92–O110 formed"}, {"state": "saddle 2", "is": "a saddle", "energy_eV": -0.87, "lengths_Å": {"Cl112–Hf99": 2.57, "S109–O102": 1.59, "S109–Cl112": 2.58, "O102–Hf99": 2.37}, "angles_deg": {"S109–Cl112–Hf99": 87, "O102–Hf99–Cl112": 67, "Cl112–S109–O102": 77, "Hf99–O102–S109": 127}, "imaginary_wavenumber_per_cm": 94, "bonded_neighbours_Å": {"Hf99": "O106 1.99, O96 2.01, O75 2.07, O105 2.22, O78 2.27, O102 2.37, Cl112 2.57", "O102": "S109 1.59, Hf99 2.37, Hf92 2.44, Hf89 2.47", "S109": "O111 1.47, O110 1.48, O102 1.59, Cl113 2.09, Hf89 3.04, Hf92 3.04", "Cl112": "Hf99 2.57"}, "bader_charges_e": {"Hf99": 2.68, "O102": -1.32, "S109": 3.15, "Cl112": -0.53, "sum over the atoms from the gas": -0.21}, "gap_eV": {"r²SCAN+rVV10": 1.6, "HSE06-D3(BJ)": 2.59}, "dipole_e_Å": -0.15, "other_bonds_since_the_reactants": "Hf89–S109, Hf89–O111, Hf92–S109 and Hf92–O110 formed"}, {"state": "the path's end", "is": "a minimum", "energy_eV": -2.61, "lengths_Å": {"Cl112–Hf99": 4.94, "S109–O102": 1.52, "S109–Cl112": 5.98, "O102–Hf99": 2.43}, "stiff_vibrations_per_cm": [1370], "bonded_neighbours_Å": {"Hf99": "O106 1.96, O96 1.99, O75 2.00, O105 2.17, O78 2.20, O102 2.43", "O102": "S109 1.52, Hf89 2.29, Hf99 2.43", "S109": "O111 1.42, O110 1.46, O102 1.52, Cl113 1.99", "Cl112": "Hf88 2.49"}, "bader_charges_e": {"Hf99": 2.66, "O102": -1.43, "S109": 3.52, "Cl112": -0.71, "sum over the atoms from the gas": -0.08}, "gap_eV": {"r²SCAN+rVV10": 3.83, "HSE06-D3(BJ)": 4.94}, "dipole_e_Å": -0.11, "other_bonds_since_the_reactants": "Hf88–Cl112 and Hf92–O110 formed, and Hf92–O102 parted"}]}, "structures": {"about": "Positions in Å of the reacting groups and the atoms that hold them, with the vacuum along +z. The minima and saddles are r²SCAN+rVV10's. The slab is periodic in its plane, so two bonded atoms may be printed a cell apart.", "the path's start": "O75 -0.23 2.73 12.27; O78 -3.07 3.57 12.63; Hf88 2.00 5.68 13.33; Hf89 -4.27 2.00 13.37; Hf92 -1.79 -0.47 13.62; O96 0.09 5.15 13.82; Hf99 -1.18 3.47 13.84; O102 -2.30 1.60 14.13; O105 -2.34 5.36 14.33; O106 0.33 2.61 14.78; S109 -3.51 1.18 16.70; O110 -2.77 0.00 16.44; O111 -4.47 1.72 15.78; Cl112 -2.23 2.67 17.19; Cl113 -4.50 0.93 18.42", "saddle 1": "O75 -0.25 2.73 12.28; O78 -3.07 3.57 12.64; Hf88 2.01 5.68 13.32; Hf89 -4.29 2.01 13.37; Hf92 -1.78 -0.51 13.66; O96 0.10 5.17 13.84; Hf99 -1.16 3.51 13.86; O102 -2.32 1.66 14.20; O105 -2.33 5.38 14.32; O106 0.36 2.63 14.76; S109 -3.05 1.15 16.30; O110 -2.24 -0.02 16.06; O111 -4.32 1.47 15.68; Cl112 -2.02 2.86 16.78; Cl113 -3.66 0.79 18.21", "saddle 2": "O75 -0.33 2.63 12.35; O78 -3.04 3.49 12.75; Hf88 2.03 5.68 13.31; Hf89 -4.38 2.02 13.42; Hf92 -1.73 -0.68 13.67; O96 0.11 5.22 13.81; Hf99 -1.13 3.65 13.97; O102 -2.19 1.59 14.47; O105 -2.30 5.52 14.20; O106 0.41 2.70 14.79; S109 -2.81 1.14 15.87; O110 -2.34 -0.26 15.81; O111 -4.24 1.39 15.63; Cl112 -2.32 3.65 16.25; Cl113 -2.64 1.22 17.94", "the path's end": "O75 -0.27 2.78 12.26; O78 -2.98 3.51 12.65; Hf88 2.06 5.76 13.45; Hf89 -4.41 2.09 13.30; Hf92 -1.67 -0.69 13.63; O96 0.10 5.27 13.80; Hf99 -1.13 3.71 13.81; O102 -2.84 2.41 14.95; O105 -2.32 5.46 14.29; O106 0.19 2.62 14.75; S109 -2.72 1.40 16.07; O110 -1.86 0.31 15.61; O111 -3.99 1.05 16.60; Cl112 2.24 6.79 15.71; Cl113 -1.66 2.36 17.46"}, "notes_on_the_results": {"doubts": ["In the adsorbed complex, from which the barrier counts, the gas is bonded to Hf90 and Hf92 and not to the reacting site. In r²SCAN+rVV10 0.21 eV of that value is its move from there to the path's start."]}, "run_times": ["search for a molecule's low forms with the learned potential OrbMol-v2 (5 atoms): 14 s on 8 vCPUs (AMD EPYC).", "search for the step's paths with the learned potential PET-MAD and D3(BJ) (113 atoms): 4,770 s on 16 vCPUs (AMD EPYC).", "r²SCAN+rVV10 relaxation, with the learned potential PET-MAD choosing the steps, 8 runs (108 to 113 atoms): 37 to 110 s each on 16 vCPUs (AMD EPYC, Intel Xeon).", "r²SCAN+rVV10 single point, with a search for lower electronic states, 14 runs (108 to 113 atoms): 82 to 467 s each on 16 vCPUs (AMD EPYC, Intel Xeon).", "r²SCAN+rVV10 relaxation of a molecule in the DFT code, with the learned potential PET-MAD choosing the steps (5 atoms): 28 s on 8 vCPUs (AMD EPYC).", "r²SCAN+rVV10 single point of a molecule in the DFT code, with a search for lower electronic states (5 atoms): 22 s on 8 vCPUs (AMD EPYC).", "r²SCAN+rVV10 search for saddles and their ends in the DFT code, with the learned potential PET-MAD choosing the steps (113 atoms): 6,115 s on 16 vCPUs (AMD EPYC).", "search for the lowest product with the learned potential PET-MAD and D3(BJ) (113 atoms): 616 s on 16 vCPUs (AMD EPYC).", "rev-vdW-DF2 single point, with a search for lower electronic states, 2 runs (108 to 113 atoms): 42 to 162 s each on 16 vCPUs (AMD EPYC).", "RPBE single point, with a search for lower electronic states, 2 runs (108 to 113 atoms): 46 to 51 s each on 16 vCPUs (AMD EPYC).", "HSE06-D3(BJ) single point, with a search for lower electronic states (113 atoms): 380 s on 16 vCPUs (AMD EPYC).", "ωB97M-V single point, with a search for lower electronic states (113 atoms): 2,575 s on 16 vCPUs (Intel Xeon).", "rev-vdW-DF2 single point of a molecule in the DFT code, with a search for lower electronic states (5 atoms): 23 s on 8 vCPUs (AMD EPYC).", "RPBE single point of a molecule in the DFT code, with a search for lower electronic states (5 atoms): 12 s on 8 vCPUs (AMD EPYC).", "HSE06-D3(BJ) single point of a molecule in the DFT code, with a search for lower electronic states (5 atoms): 20 s on 8 vCPUs (AMD EPYC).", "ωB97M-V single point of a molecule in the DFT code, with a search for lower electronic states (5 atoms): 39 s on 8 vCPUs (AMD EPYC).", "HSE06-D3(BJ) single point, with a search for lower electronic states (108 atoms): 19 s on one H200.", "ωB97M-V single point, with a search for lower electronic states (108 atoms): 47 s on one H200.", "rev-vdW-DF2 single points on 6 structures in the DFT code, with a search for lower electronic states (113 atoms): 380 s on 16 vCPUs (AMD EPYC).", "RPBE single points on 6 structures in the DFT code, with a search for lower electronic states (113 atoms): 625 s on 16 vCPUs (Intel Xeon).", "HSE06-D3(BJ) single points on 6 structures in the DFT code, with a search for lower electronic states (113 atoms): 3,223 s on 16 vCPUs (AMD EPYC).", "ωB97M-V single points on 6 structures in the DFT code, with a search for lower electronic states (113 atoms): 10,753 s on 16 vCPUs (AMD EPYC).", "r²SCAN+rVV10 force constants by finite differences in the DFT code, 7 runs (108 to 113 atoms): 732 to 3,752 s each on 16 vCPUs (AMD EPYC, Intel Xeon).", "r²SCAN+rVV10 force constants by finite differences in the DFT code (5 atoms): 74 s on 8 vCPUs (AMD EPYC)."]}